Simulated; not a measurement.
{"formula": "PdAu2Sn4", "space_group": "R-3m", "property": "Bader charges", "method": {"name": "r²SCAN, with Bader's analysis of the density", "program": "our DFT code", "known_error": "In our tests on over 100 crystals, our DFT code's and VASP's mean charges of an element differed by 0.01 e in the median, and by about 0.3 e at most, in perchlorates, where our DFT code's match a calculation with all the electrons."}, "notes": ["A Bader charge is not an oxidation state: in a salt it's usually smaller, and in an alloy it also counts how the atoms share the space.", "Our own script averages the atoms' charges, and gives any maximum of the density on a bond between two like atoms of a non-metal or metalloid to those atoms.", "Electrons between the atoms, as in an electride, count as an atom's unless the density has a maximum there.", "The values leave out spin–orbit coupling."], "caution": "The crystal's structure or ground state is in some doubt; see the notes after the results.", "values": {"mean_charges_e": {"Pd": -0.57, "Au": -0.87, "Sn": 0.58}, "mean_basin_volumes_Å3": {"Pd": 19.9, "Au": 24.6, "Sn": 22.9}}, "structure": {"cell": {"a": 4.436, "c": 28.334}, "sites": [["Pd", "3a", 0, 0, 0], ["Au", "6c", 0, 0, 0.0974], ["Sn", "6c", 0, 0, 0.2008], ["Sn", "6c", 0, 0, 0.3743]], "relaxed_in": "r²SCAN", "starting_structure": "a calculated one from the Alexandria database"}, "ground_state": {"method": "r²SCAN", "program": "our DFT code", "energy_above_hull_meV_per_atom": 45, "magnetic_order": "none"}, "notes_on_the_results": {"notes": ["The remaining notes are on the crystal's structure and ground state.", "The crystal's relaxation began in space group C2/m with 7 atoms in the primitive cell, and ended within 0.03 Å of the higher symmetry of space group R-3m.", "The crystal lies 45 meV per atom above another structure of this formula, one from Alexandria in space group C2/m."]}, "run_times": {"this_property": ["Our DFT code, r²SCAN single point with Bader charges (7 atoms, 605 k-points): 15 s on 16 vCPUs (Intel Xeon)."]}}